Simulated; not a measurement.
{"film": "amorphous In–Ga–Zn oxide (In:Ga:Zn = 1:4:1)", "defect": "one added H", "method": "Plane-wave PAW DFT in VASP 6.6.1, with the potentials In_d, Ga_d_GW, Zn, O and H, at 450 eV, in a periodic amorphous cell of about 72 metal atoms, made self-consistent at the one k-point (¼, ¼, ¼). Each run begins with a rough one in PBEsol, which in a charged cell gives a BRMIX warning, as it starts from neutral atoms. Every run is a single point at a structure that r²SCAN relaxed in our DFT code, in a cell that a learned potential had quenched. A defect's structure is a minimum from a search about one site. It needn't be the lowest there, nor its charge the stable one. The cell has one defect for about 100 O, and a uniform background cancels any charge. Its O are matched to the perfect film's by the least movement, which also names any vacant site, and a distance from the defect is from the nearest of that site and its H. r²SCAN and LAK are meta-GGAs, and HSE06 is a screened hybrid. A quadrupole coupling, as NMR sees it, is C_Q = eQV_zz/h, where V_zz is the largest principal value in size of the electric field gradient at the nucleus, with the atoms at rest and no spin. η is that tensor's asymmetry, from 0 to 1, and near 1 the sign of C_Q means little. Q is 2.85783 for ²H, −25.58 for ¹⁷O, 772 for ¹¹⁵In, 107 for ⁷¹Ga and 122 for ⁶⁷Zn, in mb (Pyykkö, Mol. Phys. 116, 1328, 2018), the last good to 8%. The cores are frozen, so their polarisation is left out. The atoms described are any H, any hydroxyl's O, the nearest metal to any H on metal and, where electrons are trapped, the nearby metal or pair of metals whose spheres gain most s electrons in r²SCAN. Beside an H, those must also match the metals that hold the electrons in our DFT code. If that leaves no O or no metal, the most changed one is added, which is that within 4 Å whose 1s level the defect moves most, up or down. In, Ga and Zn count as bonded to O within 2.65, 2.35 and 2.5 Å, and to H within 2.45, 2.2 and 2.25, and H to O within 1.3.", "film's_making": "The film is modelled by 8 cubic, periodic and stoichiometric cells of 174 atoms, with no surface and no hydrogen of their own. A learned potential cooled each from a melt, at 10 K/ps from 1,900 to 700 K, at no pressure. r²SCAN relaxed the cells to zero pressure, though a cube keeps a shear stress of about 1 GPa, and aged them: it put a vacancy (neutral, and +2) or a proton at each O, or a hydride beside each metal atom, relaxed, undid that and relaxed again, and kept any form that was over 0.04 eV lower with no O–O or metal–metal bond. A wider search can still find lower ones. A sputtered or ALD film isn't made so, and its structure may differ.", "known_errors": "Against PySCF's r²SCAN with all electrons in 11 small molecules, the gradients at In, Ga and Zn were on average 10 to 12% too small with the usual potentials, and 2 to 4% with semicore ones, which free the next s and p shells. With either they were about 4% too small at O, and 3% too large at H. In four cells of amorphous InGaZnO₄, semicore potentials raised In's by 10%, Ga's by 9% and Zn's by 4%. No value here is corrected for that. In five defects' cells with the usual potentials, a cutoff of 600 eV or four k-points moved an element's in r²SCAN by under 1% on average. No larger cell was tried, and no second code has repeated a film.", "lab_check": "Against seven measured couplings of Zn, Ga and O in crystalline oxides and hydroxides, r²SCAN's median miss was 20%, which misses our bar of 15%, LAK's 20% and HSE06's 18%. r²SCAN's were 20 to 26% too small at three Ga, 43% at the one Zn, and up to 17% too large at three O. With semicore potentials, which we tried afterwards, its median miss was 18%. We found none at In or H, or in a film.", "series": "Quadrupole couplings: added H atoms in amorphous In–Ga–Zn oxide (In:Ga:Zn = 1:4:1)", "cell": {"name": "cell 7, site 128", "atoms_with_no_defect": "In12 Ga48 Zn12 O102", "side_Å": 12.89, "film's_density_g/cm³": 5.53}, "charge": "−1", "hydrogen_is": "a hydroxyl", "atoms_within_4_Å_of_the_defect_or_described_below,_by_their_numbers_in_this_cell,_xyz_in_Å": "H 174: 0.00 0.00 0.00; O 73: 0.51 0.55 0.63; O 128: -1.06 -0.72 -0.99; Zn 64: 2.19 0.73 -0.46; Ga 40: -1.92 0.96 -0.97; Ga 24: -1.52 -1.79 0.49; Ga 36: 1.17 -0.47 2.17; O 164: -2.14 1.10 0.94; O 140: -0.48 1.88 -1.75; O 82: -0.60 -1.44 2.16; O 121: 1.83 -0.48 -1.92; Ga 43: -0.64 1.90 1.82; Ga 34: 0.09 -1.29 -2.51; O 99: 1.79 -2.04 1.00; O 129: 2.97 0.28 1.34; O 159: 0.38 1.06 3.13; O 163: 0.19 3.22 0.85; O 120: -0.68 -3.35 0.00; Ga 42: 0.54 3.31 -0.95; O 96: 2.20 2.50 -1.24; O 168: -3.16 -1.55 1.21; Ga 53: 0.71 -3.49 1.22; Ga 47: -3.25 0.05 2.13; Ga 48: 3.55 -1.49 0.72; Ga 21: 0.01 1.60 -3.58; In 9: 5.48 -0.93 -0.96", "about_this_form": ["Its H is bonded as at charge +1, and metals nearby trap the two further electrons. Except in Ga-rich films with no In, such forms nearly always lie over their site's form at +1 in HSE06, even with the Fermi level at the conduction edge.", "The film doesn't go back once this defect is undone, so its changes include a lasting rearrangement."], "nuclei": [{"nucleus": "²H of atom 174", "is": "a hydroxyl's H", "neighbours_(and_how_many_O_each_metal_has)": "nearest O at 0.983 and 1.62 Å; its O has Ga at 1.96 Å (6 O), Zn at 2.01 Å (4 O), Ga at 2.13 Å (5 O)", "C_Q_MHz": {"r²SCAN": 0.221, "LAK": 0.218, "HSE06": 0.222}, "η": {"r²SCAN": 0.01, "LAK": 0.01, "HSE06": 0.01}}, {"nucleus": "¹⁷O of atom 73", "is": "a hydroxyl's O", "neighbours_(and_how_many_O_each_metal_has)": "Ga at 1.96 Å (6 O), Zn at 2.01 Å (4 O), Ga at 2.13 Å (5 O); H at 0.983 Å", "from_the_defect_Å": 0.98, "in_the_perfect_film": "Ga at 1.95 Å (4 O), Ga at 2.03 Å (5 O), Zn at 2.03 Å (4 O), In at 2.33 Å (5 O)", "moved_from_there_Å": 2.18, "in_the_perfect_film_in_r²SCAN": {"C_Q_MHz": 1.49, "η": 0.72}, "C_Q_MHz": {"r²SCAN": -4.52, "LAK": -4.85, "HSE06": -4.54}, "η": {"r²SCAN": 0.06, "LAK": 0.04, "HSE06": 0.05}}, {"nucleus": "¹¹⁵In of atom 9", "is": "a metal with a share of the trapped electrons", "neighbours": "O at 2.08, 2.11, 2.26 and 2.34 Å; nearest metal Ga at 2.62 Å", "from_the_defect_Å": 5.64, "in_the_perfect_film": "O at 2.04, 2.06, 2.13, 2.16 and 2.18 Å; nearest metal Ga at 2.93 Å", "moved_from_there_Å": 0.25, "s_electrons_gained_in_r²SCAN": 0.1, "in_the_perfect_film_in_r²SCAN": {"C_Q_MHz": 83, "η": 0.49}, "C_Q_MHz": {"r²SCAN": -316, "LAK": -324, "HSE06": -340}, "η": {"r²SCAN": 0.8, "LAK": 0.76, "HSE06": 0.77}}, {"nucleus": "⁷¹Ga of atom 48", "is": "a metal with a share of the trapped electrons", "neighbours": "O at 1.83, 1.86 and 1.96 Å; nearest metal In at 2.62 Å", "from_the_defect_Å": 3.91, "in_the_perfect_film": "O at 1.79, 1.80, 1.88 and 1.95 Å; nearest metal Ga at 2.80 Å", "moved_from_there_Å": 0.28, "s_electrons_gained_in_r²SCAN": 0.08, "in_the_perfect_film_in_r²SCAN": {"C_Q_MHz": 25.2, "η": 0.79}, "C_Q_MHz": {"r²SCAN": 21.4, "LAK": 22.3, "HSE06": 22.3}, "η": {"r²SCAN": 0.58, "LAK": 0.65, "HSE06": 0.58}}], "other_atoms_within_4_Å": {"columns": "the atom (and its neighbours), its distance from the defect in Å, C_Q in MHz in the perfect film in r²SCAN, the same here in r²SCAN, LAK and HSE06, and η here in r²SCAN", "rows": ["O 128 (Ga3) 1.62 5.52 5.17 4.92 5.34 0.24", "Zn 64 (4 O) 2.36 37.4 21.4 21.9 21.7 0.35", "Ga 40 (4 O) 2.36 16.2 -17.3 -17.2 -17.9 0.89", "Ga 24 (4 O) 2.40 22.5 -25.1 -25.2 -26.1 0.82", "Ga 36 (6 O, was 5 O) 2.51 10.4 -17.7 -17.8 -18.2 0.73", "O 164 (Ga3) 2.59 6.58 6.86 6.56 6.99 0.47", "O 140 (Ga3) 2.62 6.26 6.31 6.04 6.42 0.28", "O 82 (Ga3) 2.67 5.56 4.72 4.49 4.83 0.58", "O 121 (Ga2Zn) 2.70 3.88 5.40 5.02 5.56 0.29", "Ga 43 (5 O, was 4 O) 2.70 4.5 -9.4 -9.5 -9.7 0.64", "Ga 34 (5 O) 2.83 -20.5 12.0 12.0 12.5 0.71", "O 99 (Ga3) 2.89 5.09 5.40 5.07 5.59 0.76", "O 129 (InGa2Zn) 3.27 -2.98 -1.79 -1.67 -1.88 0.84", "O 159 (Ga3) 3.33 6.66 5.28 4.89 5.55 0.39", "O 163 (InGa2) 3.34 4.95 5.52 5.11 5.76 0.41", "O 120 (InGa2) 3.42 4.73 4.47 4.18 4.66 0.32", "Ga 42 (5 O) 3.49 11.1 -10.6 -10.7 -11.0 0.06", "O 96 (Ga2Zn) 3.55 2.78 4.07 3.91 4.18 0.12", "O 168 (Ga2Zn) 3.72 4.69 4.76 4.48 4.93 0.64", "Ga 53 (4 O) 3.77 -4.3 -10.8 -11.0 -11.2 0.42", "Ga 47 (4 O) 3.89 -25.7 -20.9 -20.9 -21.7 0.64", "Ga 21 (4 O, was 5 O) 3.92 -23.8 22.1 22.0 22.8 0.95"]}, "run_times": ["r²SCAN ground state, with core levels and field gradients, in VASP, 2 runs (174 to 175 atoms): 741 to 881 s each on 16 vCPUs (AMD EPYC).", "LAK ground state, with core levels and field gradients, in VASP (175 atoms): 700 s on 16 vCPUs (Intel Xeon).", "HSE06 ground state, with core levels and field gradients, in VASP (175 atoms): 4,861 s on 16 vCPUs (AMD EPYC)."]}